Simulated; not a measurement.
{"formula": "Rb3Tl3PbCl8", "space_group": "R-3m", "property": "relaxed structure and formation energy", "method": {"name": "r²SCAN+rVV10", "program": "dft"}, "notes": ["A learned potential took the relaxation's first steps, and DFT finished it. No distortion of lower symmetry was looked for, except any that an order of spins or orbitals brings, so the crystal may be unstable against one.", "The values with spin–orbit coupling rest on a further run, with no atom moved. All the others leave it out. In our tests on four compounds of Pb, formation energies lay 0.12 eV per atom below measured enthalpies on average without the coupling, and 0.03 below with it.", "The hull is built from a list of measured and predicted phases of these elements, in the same method. Most of those were relaxed by a learned potential and then loosely by DFT, which in a few left the potential's cell as it was.", "Without spin–orbit coupling, which lowers free atoms of Tl, Pb, Bi and Po, the cohesive energy is too high.", "A label such as Cl1 counts that element's sites, in the structure's order.", "The formation energy is relative to bcc Rb, hcp Tl, fcc Pb and Cl₂ molecules.", "Our list of phases has no other structure of this formula, so none was compared.", "Without spin–orbit coupling, the gap in r²SCAN+rVV10 of a halide of Tl or Pb is typically about 10% too narrow.", "With spin–orbit coupling a gap in r²SCAN+rVV10 is usually too narrow, so it needn't be nearer the real one than the gap without."], "values": {"formation_energy_eV_per_atom": -1.657, "energy_above_hull_meV_per_atom": 47, "cohesive_energy_eV_per_atom": 3.2, "band_gap_eV": 3.87, "gap_is_direct": true, "least_direct_gap_eV": 3.87, "density_g_per_cm3": 4.24, "volume_Å3_per_atom": 35.55, "magnetic_order": "none", "formation_energy_with_spin_orbit_eV_per_atom": -1.6, "band_gap_with_spin_orbit_eV": 3.57, "least_direct_gap_with_spin_orbit_eV": 3.57, "dimensions_of_bonding": 3, "is_polar": false, "nearest_neighbours_Å": {"Pb–Cl": 2.9, "Tl–Cl": 3.2, "Rb–Cl": 3.24}, "neighbours": {"Rb": "6 Cl (2 at 3.24 and 4 at 3.26 Å) [RbCl₆ octahedron, angles 78 to 102°]", "Tl": "6 Cl (2 at 3.20 and 4 at 3.21 Å) [TlCl₆ octahedron, angles 80 to 100°]", "Pb": "6 Cl at 2.90 Å [PbCl₆ octahedron]", "Cl1": "3 Tl at 3.20 Å and 3 Rb at 3.24 Å", "Cl2": "1 Pb at 2.90 Å, 2 Tl at 3.21 Å and 2 Rb at 3.26 Å"}, "lowest_mixture_of_other_formulas": [{"formula": "Rb3PbCl5", "space_group": "Pnma", "share_of_atoms": 0.6, "formation_energy_eV_per_atom": -2.031, "structure_is_from": "the Materials Project"}, {"formula": "TlCl", "space_group": "Pm-3m", "share_of_atoms": 0.4, "formation_energy_eV_per_atom": -1.214, "structure_is_from": "the Materials Project"}], "energy_above_that_mixture_meV_per_atom": 47}, "structure": {"cell": {"a": 9.007, "c": 22.769}, "sites": [["Rb", "9d", 0.5, 0, 0.5], ["Tl", "9e", 0.5, 0, 0], ["Pb", "3a", 0, 0, 0], ["Cl", "6c", 0, 0, 0.2515], ["Cl", "18h", 0.1511, 0.8489, 0.0744]], "relaxed_in": "r²SCAN+rVV10", "before_relaxation": {"source": "a calculated one from the Alexandria database", "space_group": "R-3m", "cell": {"a": 9.292, "c": 23.033}, "sites": [["Rb", "9d", 0.5, 0, 0.5], ["Tl", "9e", 0.5, 0, 0], ["Pb", "3a", 0, 0, 0], ["Cl", "6c", 0, 0, 0.2514], ["Cl", "18h", 0.1487, 0.8513, 0.0734]]}}, "notes_on_the_results": {"notes": ["Through its 6 Cl, Tl shares edges with 4 Tl and 2 Pb. Through its 6 Cl, Pb shares edges with 6 Tl. That count leaves out Rb.", "No moments survive from a start with parallel spins.", "The band gap is direct, at the zone-boundary point k = (0, 0, 1.5). Here k is in the reciprocal axes of the conventional cell."], "on_the_method": {"known_error": "On compounds with a large volume per atom in our tests, it missed measured formation enthalpies by 0.06 eV per atom and volumes by 1.7% on average. Its competing phases and elements may have used any of our builds. Put on one zero, their energies agreed within 0.13 meV per atom in nine of ten, but about one magnetic run in fifty ended in another state."}}, "run_times": {"relaxation_and_ground_state": ["The learned potential PET-MAD, first guess at the structure, which DFT may not use (15 atoms): 15 s on 4 vCPUs (AMD EPYC).", "r²SCAN+rVV10 single point, 2 runs (15 atoms, 16 k-points): 12 s and 21 s (spin-polarised) on 4 vCPUs (Intel Xeon).", "r²SCAN+rVV10 relaxation (15 atoms, 16 k-points, 6 steps): 27 s on 4 vCPUs (Intel Xeon).", "r²SCAN+rVV10 relaxation (15 atoms, 4×4×4 k-mesh, 2 steps): 13 s on 16 vCPUs (Intel Xeon).", "r²SCAN+rVV10 single point with band energies, 2 runs (15 atoms, 16 k-points): 6 s (bands at 23 k-points) and 8 s (bands at 35 k-points) on 16 vCPUs (Intel Xeon).", "r²SCAN+rVV10 single point with band energies (15 atoms, 16 k-points, bands at 7 k-points): 18 s on 4 vCPUs (Intel Xeon).", "r²SCAN+rVV10+SOC single point with band energies, 2 runs (15 atoms, 16 k-points): 13 s (bands at 10 k-points) and 13 s (with a search for the band edges over many further k-points) on 16 vCPUs (Intel Xeon).", "Together these used 20 vCPU-minutes."]}}